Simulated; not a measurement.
{"formula": "Sr6IrBi2", "space_group": "P-62m", "property": "magnetic moments under pressure", "method": {"name": "r²SCAN+rVV10, from cells of slightly less and more volume with the shape and atoms relaxed, at 0 K", "program": "dft", "known_error": "In our tests of r²SCAN on three strongly magnetic metals, the net moment's fall with pressure was within 12% of the measured one in two of them, but three times too small in YFe₂, and in 29 crystals whose d ln m/d ln V was 1 or more, another meta-GGA found no magnetic order in half, and typically differed by a factor of two in the rest."}, "notes": ["The values leave out spin–orbit coupling.", "The remaining notes are on the crystal's structure and ground state.", "r²SCAN+rVV10 can give a metal moments that are too large, or that the real one lacks, and can choose the wrong order."], "caution": "The crystal's structure or ground state is in some doubt; see the notes after the results.", "structure": {"cell": {"a": 8.756, "c": 4.783}, "sites": [["Sr", "3f", 0.3982, 0, 0], ["Sr", "3g", 0.7609, 0, 0.5], ["Ir", "1a", 0, 0, 0], ["Bi", "2d", "1/3", "2/3", 0.5]], "relaxed_in": "r²SCAN+rVV10", "starting_structure": "a calculated one from the Alexandria database"}, "values": {"log_moment_slope_with_log_volume": 1.93, "hydrostatic_bulk_modulus_GPa": 33.1}, "ground_state": {"method": "r²SCAN+rVV10", "program": "dft", "energy_above_hull_meV_per_atom": 66, "magnetic_order": "antiferromagnetic"}, "notes_on_the_results": {"notes": ["With 2% less and more volume (steps of 0.02 in ln V), and the shape and atoms relaxed, in the same magnetic order, the pressure changes by +0.69 and −0.64 GPa, which is a bulk modulus of 33.1 GPa. Each 1% of volume changes a by 0.31% and c by 0.38%.", "The integral of the spin density's size, which is 0.26 μB per atom, changes by −3.93% when squeezed and by +3.81% when stretched, so d ln m/d ln V is 1.93.", "The remaining notes are on the crystal's structure and ground state.", "The ground state leaves out spin–orbit coupling, which is strong on Ir, and can change or remove the moments, and with them the order and any gap."]}, "run_times": {"this_property": ["r²SCAN+rVV10 relaxation in a fixed cell, 5 runs (18 atoms, 6×6×6 k-mesh, spin-polarised): from 50 s (1 step) to 2.2 min (3 steps) on 16 vCPUs, summing to 7.0 min."]}}